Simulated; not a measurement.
{"formula": "V6CoIr", "space_group": "Pm-3", "property": "magnetic moments under pressure", "method": {"name": "r²SCAN, from cells of slightly less and more volume with the shape and atoms relaxed, at 0 K", "program": "dft", "known_error": "In our tests of r²SCAN on three strongly magnetic metals, the net moment's fall with pressure was within 12% of the measured one in two of them, but three times too small in YFe₂, and in 29 crystals whose d ln m/d ln V was 1 or more, another meta-GGA found no magnetic order in half, and typically differed by a factor of two in the rest."}, "notes": ["The values leave out spin–orbit coupling.", "The remaining notes are on the crystal's structure and ground state.", "r²SCAN puts the magnetic metals Cr, Fe and Co too low in energy beside many of their compounds, so one that has been made can seem unstable, most of all where that element is among its competing phases."], "caution": "The crystal's structure or ground state is in some doubt; see the notes after the results.", "values": {"log_moment_slope_with_log_volume": 9.7, "hydrostatic_bulk_modulus_GPa": 232}, "structure": {"cell": {"a": 4.695}, "sites": [["V", "6f", 0.246, 0, 0.5], ["Co", "1a", 0, 0, 0], ["Ir", "1b", 0.5, 0.5, 0.5]], "relaxed_in": "r²SCAN", "starting_structure": "a calculated one from the Materials Project"}, "ground_state": {"method": "r²SCAN", "program": "dft", "energy_above_hull_meV_per_atom": 13, "magnetic_order": "antiferromagnetic"}, "notes_on_the_results": {"notes": ["With 2% less and more volume (steps of 0.02 in ln V), and the shape and atoms relaxed, in the same magnetic order, the pressure changes by +4.85 and −4.45 GPa, which is a bulk modulus of 232 GPa.", "The integral of the spin density's size, which is 0.15 μB per atom, changes by −21.00% when squeezed and by +17.81% when stretched, so d ln m/d ln V is 9.70.", "The remaining notes are on the crystal's structure and ground state.", "DFT often gives a metal weak moments that the real one lacks, so this one's may not be real."]}, "run_times": {"this_property": ["r²SCAN relaxation in a fixed cell, 6 runs (16 atoms, 448 k-points, spin-polarised): from 37 s (2 steps) to 76 s (3 steps) on 16 vCPUs (AMD EPYC), summing to 5.9 min."]}}